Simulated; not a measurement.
{"property": "hyperfine couplings of a paramagnetic defect, as ESR and ENDOR would see them", "host": "zinc-blende GaP", "formula": "GaP", "defect": "Ga on a site of P", "symbol": "Ga_P", "charge": 1, "spin_S": "3/2", "method": "Every coupling is calculated by DFT, and not measured, in the plane-wave PAW program VASP 6.6.1 (a patched build), with the tensors as in Szász, Hornos, Marsman and Gali (Phys. Rev. B 88, 075202). Each is under its method's name: the screened hybrid HSE06; DD-PBE0, an unscreened hybrid with a share of 1/ε∞ = 0.107 of exact exchange (with ε∞ from r²SCAN in our DFT code); the meta-GGA r²SCAN; or the GGA PBEsol. With less exact exchange a trapped carrier tends to spread further. The cell has 216 sites, on r²SCAN's lattice from our DFT code, with one mean-value k-point, a cutoff of 280 eV and the PAW files Ga_GW and P_GW. The starting structure and the spin came from an earlier search over sites, shapes and spins, in r²SCAN and HSE06 in our DFT code. HSE06 relaxed it at that spin, aiming at forces under 0.05 eV/Å. Each method was then made self-consistent at that one structure and spin, from HSE06's orbitals. To show the one k-point's error, which is probably smaller in the hybrids, PBEsol was also run on a 2×2×2 Monkhorst–Pack mesh. It leaves out the frozen core's polarisation at Ga and P. No quadrupole coupling is given for Ga, as the field gradient there depends too much on the PAW file or on spin–orbit coupling. No zero-field splitting is given, since this method can't give one for spins on heavier atoms or on separate anions. The calculation is scalar-relativistic, with no spin–orbit coupling, and so has no g shift and no orbital term. It has no vibrations either. Nuclear spins, moments and abundances are from EasySpin's table, after Stone (IAEA INDC(NDS)-0658 and 0650).", "lab_check": "For nuclei other than transition-metal guests' own, the method passed its check against 73 measured couplings of 45 centres: HSE06's median error in a coupling's size was 7%, with 65 within 30%. DD-PBE0's was 7%, r²SCAN's 10% and PBEsol's 19%. HSE06's median error in 16 measured quadrupole couplings' sizes was 8%, and 58 of 71 centres had the point group of their source's model. Signs weren't checked, and many of the measured values were read from abstracts or from others' tables. Another 8 measured centres have no finished calculation.", "known_error": "In tests in HSE06 on a few centres, the largest coupling of the atom with the most spin changed by up to 7% in a cell twice as large (5 centres, in SiC, AlN, Si₃N₄ and HfO₂), by up to 3% with a higher cutoff and finer grids (9 centres), and by under 1% when relaxed further (10). In the first two of those tests, weaker couplings changed by up to 11% and 6%. All of those were at the Γ point. For five more centres in smaller cells of InGaZnO₄, In₂O₃ and ZnO, three of them at a mean-value point, the higher cutoff and finer grids changed none by over 4%. In narrower gaps the spin reaches further, and the errors are larger: for Se⁺ in Si, in PBEsol, 512 sites on a mesh changed the nearest Si's coupling by about 20%, and a weaker one by over a factor of two. Each PAW file was tested on a few small radicals or free ions, against all-electron X2C in PySCF in the same functional, with the coupling's operator by our own code. Each isotope below has VASP's error in a for the worst test with s-like spin, and for the worst with pure p or d spin, whose a comes from polarisation alone, where there was such a test. Those errors are percentages of the all-electron HSE06 value, and a positive one lies on the side away from zero. With p or d spin, much of r²SCAN's and PBEsol's difference from HSE06 in a is this error in the core's treatment, so b and the atoms' spins compare the functionals more fairly. The field gradients weren't tested in that way. Quadrupole couplings of B, Zn, Ga, Ge and In may be somewhat off. Searching 47 defects again, with three times the random moves, found a state that was over 0.1 eV lower at 5 of their 154 stable charges (3%), all in oxides.", "definitions": "Couplings are for H = S·A·I, with the state's whole spin S, and include the sign of the isotope's magnetic moment. The isotropic part a is the contact term. The axial part b is half of the dipolar principal value of largest size, so an axial tensor has a + 2b along its axis and a − b across it. At g = 2, 28.0 MHz splits a line by 1 mT. Vzz is the electric field gradient's principal value of largest size, and η is |Vxx − Vyy|/|Vzz|. In the methods other than HSE06, b and Vzz are from the principal values whose axes lie nearest to HSE06's. An atom's spin is the net spin, in electrons, of all the space that is nearer to it than to any other atom, so a vacancy's is shared among its neighbours. The parts by angular momentum are those within its PAW sphere, which misses much of a diffuse orbital and can take in some of a neighbour's. Places are in Å from the defect's middle. They and the axes are in the Cartesian frame of the primitive cell below. A small v is a vacancy.", "notes": ["Another state, with S = 1/2, was relaxed too, and in HSE06 lies 0.06 eV above this one, which is too close to tell which is the ground state."], "structure_in_HSE06": {"in_words": "One Ga lies on a 4-fold site of P, with 4 Ga at 2.54 to 2.56 Å.", "atoms_as_element_x_y_z_spin": ["Ga 0.00 0.00 0.00 0.88", "Ga 1.47 1.46 -1.46 0.23", "Ga -1.46 -1.47 -1.46 0.23", "Ga -1.46 1.46 1.47 0.23", "Ga 1.48 -1.48 1.48 0.23"]}, "spin_on_all_atoms_by_element": {"HSE06": {"Ga": 2.03, "P": 0.97}, "DD-PBE0": {"Ga": 1.95, "P": 1.05}, "r²SCAN": {"Ga": 1.93, "P": 1.07}, "PBEsol": {"Ga": 1.84, "P": 1.16}, "PBEsol on the mesh": {"Ga": 1.84, "P": 1.16}}, "isotopes": {"⁶⁹Ga": {"I": "3/2", "γ/2π_MHz/T": 10.248, "Q_barn": 0.171, "natural_abundance_percent": 60.108, "tests_on_radicals": {"with s-like spin": {"all_electron_a_in_HSE06_MHz": 1783, "VASP's_error_percent": {"HSE06": 1, "r²SCAN": -4, "PBEsol": 1}}, "with pure p spin": {"all_electron_a_in_HSE06_MHz": -310, "VASP's_error_percent": {"HSE06": 6, "r²SCAN": 39, "PBEsol": 2}}, "VASP's_error_in_b_in_HSE06_percent": 3}}, "³¹P": {"I": "1/2", "γ/2π_MHz/T": 17.251, "natural_abundance_percent": 100.0, "tests_on_radicals": {"with s-like spin": {"all_electron_a_in_HSE06_MHz": 1159, "VASP's_error_percent": {"HSE06": 2, "r²SCAN": -4, "PBEsol": 3}}, "with pure p spin": {"all_electron_a_in_HSE06_MHz": 131, "VASP's_error_percent": {"HSE06": 14, "r²SCAN": -21, "PBEsol": 31}}, "VASP's_error_in_b_in_HSE06_percent": -1}}}, "about_the_shells": "No symmetry was imposed on the runs. The approximate point group has those of the crystal's operations that keep the nearby atoms within 0.07 Å (0.2 Å in a flexible network, if its bonds match), and the main spins and their couplings within 15%, in HSE06 or on a mesh if one was run. Spins and tensors are averaged over it, since the supercell and its k-point often have less symmetry than the defect. Where they split like nuclei by more than that, the group found is too low. A shell is the nuclei of one element that lie about as far from the defect's middle and whose principal values match within about 5% of the largest, by symmetry or by chance. Its values are their mean, and its place, neighbours and axis are those of one of them. Only the defect's own atoms, those with the most spin and the most strongly coupled are given, and none that lies nearly as close to the defect's image in the next cell. The values are for one frozen structure, whose spin can be gathered on fewer atoms than ESR finds. A real centre that hops or tunnels between like distortions shows their average, and one on another of the host's sites may differ.", "approximate_point_group": "Td", "shells": [{"nucleus": "⁶⁹Ga", "count": 1, "role": "the defect's own and the one with the most spin in HSE06", "place_Å": "0.00 0.00 0.00", "neighbours": "4 Ga at 2.54 to 2.56 Å", "spin_on_each_atom": {"HSE06": 0.883, "DD-PBE0": 0.823, "r²SCAN": 0.83, "PBEsol": 0.738, "PBEsol on the mesh": 0.739}, "spin_in_its_sphere_in_HSE06": {"s": -0.008, "p": 0.738, "d": 0.032}, "isotropic_a_MHz": {"HSE06": -130, "DD-PBE0": -98.2, "r²SCAN": -170, "PBEsol": -37.1, "PBEsol on the mesh": -37.8}, "axial_b_MHz": {"HSE06": 0.0, "DD-PBE0": 0.0, "r²SCAN": 0.0, "PBEsol": 0.0, "PBEsol on the mesh": 0.0}, "principal_values_in_HSE06_MHz": [-130, -130, -130]}, {"nucleus": "⁶⁹Ga", "count": 4, "place_Å": "-1.46 -1.47 -1.46", "from_the_nearest_atom_with_the_most_spin_Å": 2.54, "neighbours": "3 P at 2.34 Å and 1 Ga at 2.54 Å", "spin_on_each_atom": {"HSE06": 0.226, "DD-PBE0": 0.213, "r²SCAN": 0.21, "PBEsol": 0.196, "PBEsol on the mesh": 0.197}, "spin_in_its_sphere_in_HSE06": {"s": 0.017, "p": 0.163, "d": 0.025}, "isotropic_a_MHz": {"HSE06": 64.9, "DD-PBE0": 64.8, "r²SCAN": 59.1, "PBEsol": 69.7, "PBEsol on the mesh": 69.7}, "axial_b_MHz": {"HSE06": 23.7, "DD-PBE0": 22.1, "r²SCAN": 23.0, "PBEsol": 19.6, "PBEsol on the mesh": 19.7}, "principal_values_in_HSE06_MHz": [112, 41.2, 41.2], "axis_of_b_in_HSE06": "0.58 0.58 0.58"}, {"nucleus": "³¹P", "count": 12, "place_Å": "-2.75 0.01 -2.75", "from_the_nearest_atom_with_the_most_spin_Å": 3.88, "neighbours": "4 Ga at 2.34 to 2.37 Å", "spin_on_each_atom": {"HSE06": 0.058, "DD-PBE0": 0.06, "r²SCAN": 0.061, "PBEsol": 0.062, "PBEsol on the mesh": 0.062}, "spin_in_its_sphere_in_HSE06": {"s": 0.003, "p": 0.032, "d": 0.002}, "isotropic_a_MHz": {"HSE06": 16.5, "DD-PBE0": 15.6, "r²SCAN": 21.6, "PBEsol": 16.2, "PBEsol on the mesh": 16.3}, "axial_b_MHz": {"HSE06": 7.07, "DD-PBE0": 7.14, "r²SCAN": 7.21, "PBEsol": 6.89, "PBEsol on the mesh": 6.89}, "principal_values_in_HSE06_MHz": [30.6, 9.43, 9.39], "axis_of_b_in_HSE06": "0.70 -0.16 0.70"}, {"nucleus": "⁶⁹Ga", "count": 12, "place_Å": "-4.11 -4.12 -1.37", "from_the_nearest_atom_with_the_most_spin_Å": 5.97, "neighbours": "4 P at 2.35 to 2.37 Å", "spin_on_each_atom": {"HSE06": 0.017, "DD-PBE0": 0.018, "r²SCAN": 0.017, "PBEsol": 0.018, "PBEsol on the mesh": 0.018}, "spin_in_its_sphere_in_HSE06": {"s": 0.003, "p": 0.012, "d": 0.004}, "isotropic_a_MHz": {"HSE06": 11.4, "DD-PBE0": 11.8, "r²SCAN": 11.8, "PBEsol": 13.0, "PBEsol on the mesh": 13.0}, "axial_b_MHz": {"HSE06": 1.99, "DD-PBE0": 2.01, "r²SCAN": 2.09, "PBEsol": 1.98, "PBEsol on the mesh": 1.98}, "principal_values_in_HSE06_MHz": [15.4, 9.5, 9.27], "axis_of_b_in_HSE06": "0.54 0.54 0.64"}, {"nucleus": "³¹P", "count": 12, "place_Å": "0.00 5.46 -5.46", "from_the_nearest_atom_with_the_most_spin_Å": 7.72, "neighbours": "4 Ga at 2.35 to 2.36 Å", "spin_on_each_atom": {"HSE06": 0.015, "DD-PBE0": 0.017, "r²SCAN": 0.017, "PBEsol": 0.018, "PBEsol on the mesh": 0.018}, "spin_in_its_sphere_in_HSE06": {"s": 0.001, "p": 0.009}, "isotropic_a_MHz": {"HSE06": 6.7, "DD-PBE0": 6.72, "r²SCAN": 8.33, "PBEsol": 7.48, "PBEsol on the mesh": 7.5}, "axial_b_MHz": {"HSE06": 1.9, "DD-PBE0": 2.05, "r²SCAN": 2.1, "PBEsol": 2.19, "PBEsol on the mesh": 2.19}, "principal_values_in_HSE06_MHz": [10.5, 4.84, 4.74], "axis_of_b_in_HSE06": "0.32 -0.67 0.67"}, {"nucleus": "³¹P", "count": 12, "place_Å": "2.73 5.45 -2.72", "from_the_nearest_atom_with_the_most_spin_Å": 6.68, "neighbours": "4 Ga at 2.36 Å", "spin_on_each_atom": {"HSE06": 0.001, "DD-PBE0": 0.002, "r²SCAN": 0.001, "PBEsol": 0.003, "PBEsol on the mesh": 0.003}, "isotropic_a_MHz": {"HSE06": -0.55, "DD-PBE0": -0.39, "r²SCAN": -0.31, "PBEsol": -0.19, "PBEsol on the mesh": -0.16}, "axial_b_MHz": {"HSE06": 0.4, "DD-PBE0": 0.48, "r²SCAN": 0.47, "PBEsol": 0.59, "PBEsol on the mesh": 0.58}, "principal_values_in_HSE06_MHz": [-1.08, -0.83, 0.25], "axis_of_b_in_HSE06": "0.52 0.67 -0.52"}], "agreement_between_methods": {"about": "Each is against HSE06. The overlap is 1 − Σ|s − s′|/Σ(|s| + |s′|) over all atoms, and is 1 where their spins are the same. The counts and the mean are over the shells above that have a principal value of 5 MHz or more in HSE06, and the mean is of the changes' sizes, in the principal value whose axis lies nearest to that of HSE06's largest.", "DD-PBE0": {"overlap_of_the_atoms'_spins": 0.96, "shells_with_the_same_sign_of_a": "5 of 5", "same_strongest_shell": false, "mean_change_in_the_largest_principal_value_percent": 7}, "r²SCAN": {"overlap_of_the_atoms'_spins": 0.96, "shells_with_the_same_sign_of_a": "5 of 5", "same_strongest_shell": true, "mean_change_in_the_largest_principal_value_percent": 16}, "PBEsol": {"overlap_of_the_atoms'_spins": 0.91, "shells_with_the_same_sign_of_a": "5 of 5", "same_strongest_shell": false, "mean_change_in_the_largest_principal_value_percent": 20}}, "host_crystal": {"space_group": "F-43m", "primitive_cell_Å": ["2.7260 -2.7260 0.0000", "-2.7260 0.0000 -2.7260", "2.7260 2.7260 0.0000"], "supercell_matrix": [[-3, -6, -3], [-3, 0, 3], [-3, 0, -3]], "nearest_image_Å": 16.4}, "run_times": ["a rough start in PBEsol or PBEsol+U, an HSE06 relaxation, and the couplings in HSE06 and then in the three other methods, and in PBEsol on a mesh, in VASP (216 atoms): 9,593 s on 32 vCPUs (AMD EPYC).", "a rough start in PBEsol or PBEsol+U and an HSE06 relaxation of the other state, in VASP (216 atoms): 2,145 s on 32 vCPUs (Intel Xeon)."]}